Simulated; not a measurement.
{"formula": "Pb2MnI6", "space_group": "P-31m", "property": "Bader charges", "method": {"name": "r²SCAN+U+rVV10 (U = 1.7 eV on Mn), with Bader's analysis of the density", "program": "our DFT code", "known_error": "In our tests on over 100 crystals, our DFT code's and VASP's mean charges of an element differed by 0.01 e in the median, and by about 0.3 e at most, in perchlorates, where our DFT code's match a calculation with all the electrons."}, "notes": ["A Bader charge is not an oxidation state: in a salt it's usually smaller, and in an alloy it also counts how the atoms share the space.", "Our own script averages the atoms' charges, and gives any maximum of the density on a bond between two like atoms of a non-metal or metalloid to those atoms.", "The values leave out spin–orbit coupling.", "The remaining notes are on the crystal's structure and ground state.", "In our tests on five chlorides and bromides, the gap in r²SCAN with a U was up to 1.5 eV too narrow.", "With spin–orbit coupling a gap in r²SCAN+U+rVV10 is usually too narrow, so it needn't be nearer the real one than the gap without.", "r²SCAN+U+rVV10 can choose the wrong magnetic order, or give one to a crystal that really has none."], "caution": "The crystal's structure or ground state is in some doubt; see the notes after the results.", "values": {"mean_charges_e": {"Pb": 0.99, "Mn": 1.22, "I": -0.53}, "mean_basin_volumes_Å3": {"Pb": 26.6, "Mn": 14.1, "I": 48.3}}, "structure": {"cell": {"a": 7.722, "c": 6.983}, "sites": [["Pb", "2c", "1/3", "2/3", 0], ["Mn", "1a", 0, 0, 0], ["I", "6k", 0.3059, 0, 0.254]], "relaxed_in": "r²SCAN+U+rVV10 (U = 1.7 eV on Mn)", "starting_structure": "a guess, made by putting other elements into another crystal's structure, and relaxing or resizing it with learned potentials"}, "ground_state": {"method": "r²SCAN+U+rVV10", "program": "our DFT code", "energy_above_hull_meV_per_atom": 13, "magnetic_order": "antiferromagnetic", "kind_of_order_is_decided_in_this_method": false}, "notes_on_the_results": {"notes": ["The remaining notes are on the crystal's structure and ground state.", "The magnetic order is undecided, since the lowest states are too close to rank with confidence.", "The ground state's band edges weren't searched for again with spin–orbit coupling, so its gap with that may be too wide."]}, "run_times": {"this_property": ["Our DFT code, r²SCAN+U+rVV10 single point with Bader charges (18 atoms, 75 k-points, spin-polarised): 61 s on 16 vCPUs (Intel Xeon)."]}}